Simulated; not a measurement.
{"formula": "Rh3IrAl4", "space_group": "Pmmm", "property": "optical response and colour of a metal", "method": {"name": "r²SCAN", "program": "dft", "known_error": "In our tests on 21 metals, its reflectance near 633 nm missed the measured one by 4 percentage points in the median, but by 19 to 28 in copper, TiN and AuAl₂, and in an earlier test by 38 in VN."}, "notes": ["The spectrum is that of independent particles, without local fields or spin–orbit coupling. The free electrons' damping isn't calculated, but taken as 0.1 eV. The transitions between bands are smeared by 0.1 eV, and their lifetimes, which would smooth peaks and dips, are left out.", "A reflectance is a flat surface's at normal incidence, and the colour is that of its mirror reflection in daylight. They and ε are means over polarisations. The film is free-standing and has that mean ε, and the sunlight is AM1.5G. The sphere is far smaller than the wavelength, and a value for a range is a mean over photon energy.", "The lowest plasmon is taken as the first energy at which ε₁ rises through zero with an ε₂ under 2, or under 5 if that zero is sharp. The strongest peak of energy loss can lie far higher. Over 8 eV ε₁ often grazes zero, so the plasmon can be many eV wide, and another zero could have counted. Its energy hasn't been tested against measurement."], "values": {"unscreened_plasma_energy_of_free_electrons_eV": 4.63, "least_unscreened_plasma_energy_over_polarisations_eV": 4.49, "polarisation_of_plasmon_and_onset": "none, as they are those of the mean ε", "lowest_plasmon_eV": 20.1, "interband_onset_eV": null, "reflectance_percent": {"450 nm": 41, "550 nm": 43, "633 nm": 46, "650 nm": 47}, "permittivity_at_633_nm": {"ε1": 1.4, "ε2": 14}, "interband_ε2": {"0.5 eV": 18, "0.75 eV": 22, "1 eV": 23, "1.25 eV": 22, "1.5 eV": 18, "2 eV": 14, "3 eV": 12, "5 eV": 5.6}, "colour_CIELAB": {"L*": 72, "a*": 2, "b*": 3, "C*": 3}, "sunlight_absorbed_by_an_opaque_piece_percent": 48, "daylight_through_a_10_nm_film_percent": 33, "width_of_hyperbolic_range_eV": 0.0, "absorption_of_a_small_sphere_in_water_um2_per_um3": {"400 to 700 nm": 17, "700 to 1350 nm": 7.1}, "mean_interband_ε2_from_800_to_2500_nm": 21}, "structure": {"cell": {"a": 2.98, "b": 4.22, "c": 8.433}, "sites": [["Rh", "1a", 0, 0, 0], ["Rh", "2r", 0, 0.5, 0.2495], ["Ir", "1c", 0, 0, 0.5], ["Al", "1f", 0.5, 0.5, 0], ["Al", "1h", 0.5, 0.5, 0.5], ["Al", "2s", 0.5, 0, 0.2488]], "relaxed_in": "r²SCAN", "starting_structure": "a calculated one from the Alexandria database"}, "ground_state": {"method": "r²SCAN", "program": "dft", "energy_above_hull_meV_per_atom": 1, "magnetic_order": "none"}, "notes_on_the_results": {"notes": ["The free electrons' plasma energy is 4.63 eV (4.6 along a, 4.8 along b and 4.5 along c). The mean ε₁ first rises through zero at 1.71 eV, but with an ε₂ of 16 that is too damped to count as a plasmon. The lowest zero that is sharp, or has little loss, is the plasmon at 20.10 eV.", "Up to 8 eV, the mean ε₂ of the transitions between bands has local peaks of 23 at 0.9 eV and 9.0 at 6.8 eV. It is already over 1 at 0.3 eV, the lowest energy that is looked at, so no onset is given. A clear window, in which it stays under 1 just above the plasmon, is looked for only where the plasmon lies under 5 eV.", "At 633 nm, depending on the polarisation, it reflects 45% along a, 47% along b and 48% along c, a contrast of 3 points.", "Between 0.5 and 5 eV, a small sphere of it in water absorbs with its most prominent peak at 4.97 eV, where its cross-section for each volume is 58 μm² per μm³ and ε is 0.89 + 5.8i. The sphere's plasmon needs ε₁ near −3.5 and a small ε₂.", "From 1.58 eV to 1.76 eV, ε₁ is negative for one polarisation and positive for another, and that is the widest of several such stretches. But to count as hyperbolic it has to be larger in size than ε₂ in both, and no such range is 0.05 eV wide. Within that stretch it comes nearest at 1.73 eV, where ε is −0.60 + 14i along a, 0.31 + 16i along b and 0.63 + 17i along c."]}, "run_times": {"this_property": ["r²SCAN single point with independent-particle optics (8 atoms, 576 k-points, 54 empty bands, k·p interpolation between the k-points): 21 min on 4 vCPUs (AMD EPYC)."]}}